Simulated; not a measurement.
{"formula": "LaBTeO5", "space_group": "Pbca", "property": "relaxed structure and formation energy", "method": {"name": "r²SCAN", "program": "dft", "known_error": "On oxides and halides in our tests, it missed measured formation enthalpies by 0.07 eV per atom and volumes by 1% on average. Its competing phases and elements may have used any of our builds. Put on one zero, their energies agreed within 0.13 meV per atom in nine of ten, but about one magnetic run in fifty ended in another state."}, "notes": ["A learned potential took the relaxation's first steps, and DFT finished it. No distortion of lower symmetry was looked for, except any that an order of spins or orbitals brings, so the crystal may be unstable against one.", "The values with spin–orbit coupling rest on a further run, with no atom moved. All the others leave it out.", "The hull is built from a list of measured and predicted phases of these elements, in the same method. Most of those were relaxed by a learned potential and then loosely by DFT, which in a few left the potential's cell as it was.", "A label such as O1 counts that element's sites, in the structure's order.", "Our list of phases has no other structure of this formula, so none was compared.", "The gap in r²SCAN is typically 20 to 30% too narrow, by our tests."], "structure": {"cell": {"a": 6.984, "b": 11.632, "c": 10.807}, "sites": [["La", "8c", 0.0294, 0.1769, 0.0102], ["B", "8c", 0.2363, 0.2307, 0.246], ["Te", "8c", 0.0863, 0.5041, 0.8599], ["O", "8c", 0.0261, 0.6047, 0.0291], ["O", "8c", 0.14, 0.1245, 0.2319], ["O", "8c", 0.1623, 0.5055, 0.4179], ["O", "8c", 0.2188, 0.7318, 0.8616], ["O", "8c", 0.2331, 0.709, 0.6402]], "relaxed_in": "r²SCAN", "before_relaxation": {"source": "a calculated one from the Open Quantum Materials Database", "space_group": "Pbca", "cell": {"a": 6.878, "b": 11.448, "c": 10.806}, "sites": [["La", "8c", 0.0318, 0.1753, 0.0113], ["B", "8c", 0.2378, 0.233, 0.2445], ["Te", "8c", 0.0822, 0.5095, 0.8585], ["O", "8c", 0.0303, 0.6058, 0.0299], ["O", "8c", 0.1416, 0.125, 0.2296], ["O", "8c", 0.1585, 0.5049, 0.4142], ["O", "8c", 0.215, 0.7282, 0.8605], ["O", "8c", 0.2324, 0.7025, 0.6397]]}}, "values": {"formation_energy_eV_per_atom": -2.521, "energy_above_hull_meV_per_atom": 0, "cohesive_energy_eV_per_atom": 5.85, "band_gap_eV": 4.37, "gap_is_direct": true, "least_direct_gap_eV": 4.37, "density_g_per_cm3": 5.41, "volume_Å3_per_atom": 13.72, "magnetic_order": "none", "formation_energy_with_spin_orbit_eV_per_atom": -2.514, "band_gap_with_spin_orbit_eV": 4.34, "least_direct_gap_with_spin_orbit_eV": 4.34, "dimensions_of_bonding": 3, "is_polar": false, "nearest_neighbours_Å": {"B–O": 1.36, "Te–O": 1.87, "La–O": 2.46}, "neighbours": {"La": "8 O at 2.46 to 2.60 Å [1 more O at 3.22 Å]", "B": "3 O (2 at 1.36 and 1 at 1.41 Å)", "Te": "4 O at 1.87 to 2.21 Å", "O1": "2 Te at 1.91 and 2.21 Å (104° apart) and 1 La at 2.60 Å", "O2": "1 B at 1.41 Å, 1 Te at 2.07 Å (B–O–Te 130°) and 1 La at 2.59 Å", "O3": "1 Te at 1.87 Å and 2 La at 2.52 Å", "O4 and O5": "1 B at 1.36 Å and 2 La at 2.46 to 2.55 Å"}, "shortest_distances_of_other_pairs_Å": {"La–La": 3.89}, "lowest_mixture_of_other_formulas": [{"formula": "La2Te4O11", "space_group": "C2/c", "share_of_atoms": 0.531, "formation_energy_eV_per_atom": -1.98, "structure_is_from": "the Materials Project"}, {"formula": "La4B14O27", "space_group": "C2/c", "share_of_atoms": 0.281, "formation_energy_eV_per_atom": -2.945, "structure_is_from": "the Materials Project"}, {"formula": "LaBO3", "space_group": "Pnma", "share_of_atoms": 0.188, "formation_energy_eV_per_atom": -3.343, "structure_is_from": "the Materials Project"}], "energy_above_that_mixture_meV_per_atom": -14}, "notes_on_the_results": {"notes": ["Its formula gives only the ratio of its atoms. Judged by their distances, some form B2Te2O10 groups.", "Through its 8 O, La shares edges with 3 La and 1 B, and corners with 3 B and 5 Te. Through its 3 O, B shares an edge with 1 La, and corners with 3 La and 1 Te. Through its 4 O, Te shares an edge with 1 Te, and corners with 5 La and 1 B.", "The formation energy is relative to double hcp La, α-rhombohedral B, trigonal Te and O₂ molecules.", "The relaxed crystal is itself among the listed phases, one from OQMD.", "No moments survive from a start with parallel spins.", "The band gap is direct, at Γ."]}, "run_times": {"relaxation_and_ground_state": ["The learned potential PET-MAD, first guess at the structure, which DFT may not use (64 atoms): 20 s on 4 vCPUs (AMD EPYC).", "r²SCAN single point, 2 runs (64 atoms): 14 s (12 k-points, spin-polarised) and 27 s (54 k-points) on 16 vCPUs (AMD EPYC).", "r²SCAN single point (64 atoms, 12 k-points): 27 s on 4 vCPUs (AMD EPYC).", "r²SCAN relaxation (64 atoms, 12 k-points, 7 steps): 27 s on 16 vCPUs (AMD EPYC).", "r²SCAN single point with band energies, 2 runs (64 atoms, 12 k-points): 15 s (bands at 5 k-points) and 46 s (bands at 45 k-points) on 16 vCPUs (AMD EPYC).", "r²SCAN+SOC single point with band energies (64 atoms, 12 k-points, bands at 14 k-points): 1.8 min on 16 vCPUs (AMD EPYC).", "Together these used 67 vCPU-minutes."]}}